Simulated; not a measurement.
{"formula": "Rb2Co3S4", "space_group": "Ibam", "property": "electric field gradients and quadrupole couplings", "method": {"name": "r²SCAN", "program": "dft", "known_error": "In our tests on 74 crystals, none a known magnet or with a U, 83 quadrupole couplings lay typically 10% from the measured ones, but small ones can be far off, and in four salts with nearly degenerate d orbitals Fe's Mössbauer splittings were mostly 1.6 to 3 times too large."}, "notes": ["The gradients are for atoms at rest. Vzz is the tensor's principal value of largest size. A coupling is the size of eQVzz/h, for the isotope's tabulated quadrupole moment Q (Stone, IAEA, INDC(NDS)-0833, 2021). A site's number counts its element's sites in the structure's order.", "The remaining notes are on the crystal's structure and ground state.", "r²SCAN's large moments can open a gap in a chalcogenide or pnictide of Fe, Co or Ni that is really a metal, as FeSe is, though a real gap may also be over twice as wide.", "r²SCAN can choose the wrong magnetic order, or give one to a crystal that really has none."], "caution": "The crystal's structure or ground state is in some doubt; see the notes after the results.", "structure": {"cell": {"a": 5.568, "b": 11.051, "c": 13.331}, "sites": [["Rb", "8j", 0.2339, 0.3786, 0], ["Co", "4a", 0, 0, 0.25], ["Co", "8g", 0, 0.2656, 0.25], ["S", "16k", 0.2242, 0.1314, 0.1557]], "relaxed_in": "r²SCAN", "starting_structure": "a calculated one from the Materials Project"}, "values": {"sites": {"Rb": {"Vzz_1e21_V_per_m2": -2.32, "asymmetry": 0.52, "isotope": "87Rb", "quadrupole_coupling_size_MHz": 7.48, "highest_NQR_line_MHz": 3.9}, "Co1": {"Vzz_1e21_V_per_m2": -2.44, "asymmetry": 0.52, "Vzz_axis": "at 73° to its shortest bond (to S)", "isotope": "59Co", "quadrupole_coupling_size_MHz": 24.8, "highest_NQR_line_MHz": 5.16}, "Co2": {"Vzz_1e21_V_per_m2": 3.02, "asymmetry": 0.11, "Vzz_axis": "towards a neighbouring S", "isotope": "59Co", "quadrupole_coupling_size_MHz": 30.7, "highest_NQR_line_MHz": 6.57}, "S": {"Vzz_1e21_V_per_m2": -3.18, "asymmetry": 0.28, "isotope": "33S", "quadrupole_coupling_size_MHz": 5.33, "highest_NQR_line_MHz": 2.7}}}, "ground_state": {"method": "r²SCAN", "program": "dft", "energy_above_hull_meV_per_atom": 0, "magnetic_order": "antiferromagnetic"}, "notes_on_the_results": {"notes": ["By Löwdin's projections, Co1's d orbitals hold 7.55 electrons, and dxy + dx²−y² − (dxz + dyz)/2 − dz² is −0.04, with z along the axis of Vzz; Co2's d orbitals hold 7.56 electrons, and dxy + dx²−y² − (dxz + dyz)/2 − dz² is +0.06, with z along the axis of Vzz. These counts move charge from anions to cations, so they compare only between sites with like neighbours, and to about 0.03 electron. A positive imbalance makes Vzz more positive, but uneven p orbitals, which aren't counted, often outweigh it.", "The gradients are those of the magnetic state, whose order, uneven filling of the orbitals or slight distortion can give a site a gradient or an asymmetry that the structure's symmetry forbids. Where it makes a site's atoms differ, the largest is given. Vzz runs from −2.32 to −2.11 at Rb and from −3.18 to −2.84 at S. An NQR line leaves out the hyperfine field of that order, which would split it.", "The remaining notes are on the crystal's structure and ground state.", "Learned potentials relaxed some other structures of this formula and put them higher, and DFT didn't calculate them, so one may still be lower.", "A non-collinear magnetic order, of which none was calculated, is likely to be lower.", "In its magnetic order, a distortion strains the crystal by up to 0.4% and shifts atoms by up to 0.03 Å, which is averaged out in the structure that is given."]}, "run_times": {"this_property": ["r²SCAN single point with electric field gradients (36 atoms, 72 k-points, spin-polarised): 83 s on 16 vCPUs (AMD EPYC).", "r²SCAN single point (36 atoms, 72 k-points, spin-polarised): 97 s on 16 vCPUs (AMD EPYC).", "Together these used 48 vCPU-minutes."]}}